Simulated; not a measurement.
{"formula": "Sr2O(CN2)", "space_group": "R-3m", "property": "point defect", "of": {"defect": "Mn on Sr's site"}, "method": {"name": "HSE06 supercell at one k-point, with the atoms held where r²SCAN left them after a search in PBEsol, and corrected for its size", "program": "VASP 6.6.1, with our DFT code for the band gap and the permittivities, and pydefect 0.10.1 for the correction", "known_error": "Twelve levels of V to Ni in five semiconductors, none an oxide or halide, lay 0.2 eV too near the valence band on average and up to 0.75."}, "notes": ["Charges from +5 to −3 were calculated, in a supercell of 48 atoms whose images lie 9.9 Å apart. There, at one mean-value k-point, away from Γ, VASP relaxed 56 defect structures with PBEsol, and then, with r²SCAN, the best at each charge that the defect held. A relaxation stops, often at its first step in the second functional, once it is predicted to gain under 4 meV more in the first or 8 meV in the second, and that gain is counted. One that runs out of steps may have up to 50 meV left. The size correction (after Kumagai and Oba) uses a static permittivity of 10.6 to 11.8 by axis.", "Only the nearest neighbours are listed, so longer bonds may be left out.", "The remaining notes are on the crystal's structure and ground state.", "The gap in r²SCAN is typically 20 to 30% too narrow, by our tests."], "caution": "Some of these results are doubtful; see the notes after them.", "structure": {"cell": {"a": 3.806, "c": 24.217}, "sites": [["Sr", "6c", 0, 0, 0.2268], ["C", "3a", 0, 0, 0], ["O", "3b", 0, 0, 0.5], ["N", "6c", 0, 0, 0.0507]], "relaxed_in": "r²SCAN", "starting_structure": "a calculated one, made by putting other elements into a structure from the Materials Project or the Crystallography Open Database and relaxing it with the learned potential PET-OMat"}, "values": {"host_band_gap_eV": 4.91, "stable_charges": [2, 1, 0, -1, -3], "further_charges_may_be_stable": true, "transition_levels": [{"charges": "+2/+1", "above_valence_band_eV": 0.27, "below_conduction_band_eV": 4.64}, {"charges": "+1/0", "above_valence_band_eV": 1.29, "below_conduction_band_eV": 3.62}, {"charges": "0/-1", "above_valence_band_eV": 4.47, "below_conduction_band_eV": 0.44}, {"charges": "-1/-3", "above_valence_band_eV": 4.88, "below_conduction_band_eV": 0.03}]}, "ground_state": {"method": "r²SCAN", "program": "our DFT code", "energy_above_hull_meV_per_atom": 27, "magnetic_order": "none"}, "notes_on_the_results": {"notes": ["VASP then ran HSE06 on seven of the defect's structures and on the perfect cell, with the atoms held. Those are the states that were stable in r²SCAN or might become so, with any other spin that lay lowest in PBEsol but that neither of the two could hold, and the hybrid hasn't tested any other charge. The valence-band top is the perfect cell's highest level, moved by r²SCAN's step from its k-point to the true top, and the gap of 4.9 eV is HSE06's by our DFT code.", "As the Fermi level rises through the gap, the defect's charge goes from +2 to +1, then 0, then −1, then −3. (+2/+1) lies 0.27 eV above the valence-band top and 4.64 eV below the conduction-band bottom. (+1/0) lies 1.29 eV above the valence-band top and 3.62 eV below the conduction-band bottom. (0/−1) lies 4.47 eV above the valence-band top and 0.44 eV below the conduction-band bottom. (−1/−3) lies 4.88 eV above the valence-band top and 0.03 eV below the conduction-band bottom. It takes more than one electron at once, but there the charge −2 lies 0.01 eV higher, so near that a negative U isn't shown.", "Counting from the valence-band top, the study from r²SCAN's energies, in the same gap, has (+2/+1) at 0.77 eV; (+1/0) at 1.63 eV; (0/−1) at 4.23 eV; (−1/−2) at 4.63 eV; (−2/−3) at 4.77 eV.", "At a charge of +2, with three unpaired electrons and 93% of the atoms' spin on one Mn, it has 3 O at 1.94 Å and 3 N at 2.13 to 2.15 Å, where Sr had 3 N at 2.58 Å and 3 O at 2.64 Å. At a charge of +1, with four unpaired electrons and 96% of the atoms' spin on one Mn, it has 2 O at 1.97 Å and 3 N at 2.11 to 2.22 Å, where Sr had 3 N at 2.58 Å and 3 O at 2.64 Å (of which 1 O is now 3.18 Å away), and lies 0.3 Å off the site. At a charge of 0, with five unpaired electrons and 97% of the atoms' spin on one Mn, it has 3 N at 2.13 to 2.23 Å and 1 O at 2.16 Å, where Sr had 3 N at 2.58 Å and 3 O at 2.64 Å (of which 2 O are now 3.13 Å away), and lies 0.4 Å off the site. At a charge of −1, with four unpaired electrons and 94% of the atoms' spin on one Mn, it has 3 N at 1.98 to 2.12 Å and 1 C at 2.25 Å, where Sr had 3 N at 2.58 Å and 3 O at 2.64 Å (of which 3 O are now 3.45 to 3.73 Å away), and lies 1.1 Å off the site. At a charge of −3, with four unpaired electrons and 93% of the atoms' spin on one Mn, it has 2 C at 2.00 Å and 3 N at 2.05 to 2.34 Å, where Sr had 3 N at 2.58 Å and 3 O at 2.64 Å (of which 3 O are now 3.91 to 4.24 Å away), and lies 1.7 Å off the site.", "At a charge of +5 the run of a structure that isn't among the stable ones in r²SCAN didn't finish soundly, and is left out.", "Where Mn has a partly filled d or f shell, its levels are less sure, since its structures and spins come from semilocal functionals, and a hybrid too can misplace such a shell. That near the valence-band top, and at so high a charge, (+2/+1) may not lie in the gap at all, given the error of the correction for the cell's size. That near the conduction-band bottom, and at so high a charge, (−1/−3) may not lie in the gap at all, given the error of the correction for the cell's size.", "In r²SCAN another spin lay about as low at a charge of −2. The hybrid may not have been run with that spin, so such a charge may be more stable than it seems here.", "HSE06 often makes so wide a gap too narrow, by a few tenths of an eV or, in the widest, by over 2 eV, so levels may lie further from one edge or both than is given, and one just inside the true gap may be missed."]}, "run_times": {"this_property": ["Our DFT code, r²SCAN single point (6 atoms, 100 k-points): 4 s on 4 vCPUs (AMD EPYC).", "Our DFT code, HSE06 single point with band energies (6 atoms, 50 k-points, bands at 2 k-points): 16 s on 16 vCPUs (AMD EPYC).", "Our DFT code, r²SCAN single point with band energies (6 atoms, 256 k-points, bands at 4 k-points): 6 s on 4 vCPUs (AMD EPYC).", "Our DFT code, r²SCAN DFPT Γ-point phonons, permittivity and Born charges with their ground state (6 atoms, 100 k-points, further k-points of its own for the field's response): 22 s on 4 vCPUs (AMD EPYC).", "pydefect, finite-size charge corrections, 73 runs: 1 to 4 s each on 4 vCPUs, summing to 2.5 min.", "Its runs, timed or not, include those on the perfect crystal, and the semilocal search for the defect's structures."]}}